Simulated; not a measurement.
{"film": "amorphous Ga₂O₃", "defect": "one H in an oxygen vacancy", "method": "Plane-wave PAW DFT in VASP 6.6.1, with the potentials In_d, Ga_d_GW, Zn, O and H, at 450 eV, in a periodic amorphous cell of about 72 metal atoms, made self-consistent at the one k-point (¼, ¼, ¼). Each run begins with a rough one in PBEsol, which in a charged cell gives a BRMIX warning, as it starts from neutral atoms. Every run is a single point at a structure that r²SCAN relaxed in our DFT code, in a cell that a learned potential had quenched. A defect's structure is a minimum from a search about one site. It needn't be the lowest there, nor its charge the stable one. The cell has one defect for about 100 O, and a uniform background cancels any charge. Its O are matched to the perfect film's by the least movement, which also names any vacant site, and a distance from the defect is from the nearest of that site and its H. r²SCAN and LAK are meta-GGAs, and HSE06 is a screened hybrid. A shift is a core electron's binding energy, as XPS sees it, less its element's mean in the perfect cell. An initial-state shift has no hole, and is that of the depth of r²SCAN's 1s level, for the metals too. A shift with the hole comes from the cost in total energy of taking an electron from one atom's O 1s, In 3d, Ga 2p or Zn 2p shell and out of the cell, while the valence electrons relax, without spin, and the atoms and the other core electrons are held. That cost less the 1s level's depth is set against its mean over eight O, or two atoms of that metal, drawn at random from the perfect cell, and the difference is added to the initial-state shift. A defect's cell is aligned with the perfect one on the levels of the half of the atoms that lie furthest from the defect. The atoms described are any hydroxyl's O, the nearest metal to any H on metal and, where electrons are trapped, the nearby metal or pair of metals whose spheres gain most s electrons in r²SCAN. Beside an H, those must also match the metals that hold the electrons in our DFT code. If that leaves no O or no metal, the most changed one is added, which is that within 4 Å whose 1s level the defect moves most, up or down. In, Ga and Zn count as bonded to O within 2.65, 2.35 and 2.5 Å, and to H within 2.45, 2.2 and 2.25, and H to O within 1.3.", "film's_making": "The film is modelled by 8 cubic, periodic and stoichiometric cells of 180 atoms, with no surface and no hydrogen of their own. A learned potential cooled each from a melt, at 10 K/ps from 1,900 to 700 K, at no pressure. r²SCAN relaxed the cells to zero pressure, though a cube keeps a shear stress of about 1 GPa, and aged them: it put a vacancy (neutral, and +2) or a proton at each O, or a hydride beside each metal atom, relaxed, undid that and relaxed again, and kept any form that was over 0.04 eV lower with no O–O or metal–metal bond. A wider search can still find lower ones. A sputtered or ALD film isn't made so, and its structure may differ.", "known_errors": "An initial-state shift can have the wrong sign beside a defect: in our first 450 or so defects, r²SCAN's hole added 0.4 to 1.0 eV at a hydroxyl, and took 0.3 to 1.0 eV from a metal with trapped electrons, 0.2 ± 0.1 from a hydride's metal and 0.1 ± 0.2 from an O beside a vacancy. Beside a charged defect that was alone, with no free carriers, the shifts would be roughly 0.2 eV higher for each positive charge and lower for each negative one, which can be 100% of them, and that isn't added. The few drawn atoms leave the zero of the shifts with a hole unsure by about 0.04 eV, or 8% of a shift of 0.5 eV. In five defects' cells, a cutoff of 600 eV or four k-points moved r²SCAN's shifts by at most 0.01 eV, or 2% of their mean size. Between gases, such shifts were within about 5% of those of PySCF with all electrons, though each metal had only two or three gases. No larger cell was tried, and no second code has repeated a film.", "lab_check": "Against hydroxyls' measured O 1s shifts in eight crystalline hydroxides and oxyhydroxides, r²SCAN's were 14% (0.16 eV) off on average, mostly too small, which passes our bar of 25%. LAK's and HSE06's were 12% off. In amorphous InGaZnO₄, ZnGa₂O₄ and ZnAl₂O₄, seven separations of O 1s from a metal's line, less the same in that metal's own oxide, were 92% (0.23 eV) off in r²SCAN, which misses that bar, though the sources themselves scatter by 0.1 to 0.3 eV. The shifts of metal–metal bonds in GaSe and InSe had the right sign and were 33% too small, but are too few for a test. No shift at a vacancy or a hydride was checked.", "series": "XPS shifts: single H atoms in oxygen vacancies in amorphous Ga₂O₃", "cell": {"name": "cell 1, site 80", "atoms_with_no_defect": "Ga72 O108", "side_Å": 12.95, "film's_density_g/cm³": 5.26}, "charge": "+1", "hydrogen_is": "H on metal", "metals_about_the_vacant_site_in_the_perfect_film": "Ga3", "atoms_within_4_Å_of_the_defect_or_described_below,_by_their_numbers_in_this_cell,_xyz_in_Å": "the vacant site: -0.28 -0.54 -0.02; H 179: 0.00 0.00 0.00; Ga 18: 0.53 -0.07 -1.50; Ga 57: -2.25 -0.60 -0.16; O 110: -1.30 -2.44 0.10; Ga 45: 0.25 -2.45 1.11; O 117: -1.62 -0.69 -1.90; O 163: 1.84 -1.47 0.70; O 151: -0.16 1.46 -2.35; O 101: -2.48 -0.58 1.69; O 162: -2.49 1.36 -0.53; O 81: 2.32 0.32 -1.74; O 103: 0.74 0.71 2.75; O 167: 0.72 -1.65 -2.55; O 119: -0.27 -1.74 2.76; Ga 5: 2.15 -0.30 2.12; Ga 13: -1.12 0.20 2.83; Ga 70: -0.99 -2.28 -2.63; O 152: -1.54 2.06 2.17; Ga 64: -2.03 1.39 -2.38; Ga 71: 3.65 0.17 -0.50; O 146: 1.25 -3.86 0.50; Ga 53: 0.87 2.98 -2.10; O 169: 3.49 0.72 1.27; Ga 23: -2.82 2.47 0.90; O 164: -4.09 -0.68 -0.62; O 150: 2.08 3.22 -0.71", "atoms": [{"line": "O 1s of atom 101", "is": "the most changed O within 4 Å", "neighbours_(and_how_many_O_each_metal_has)": "Ga at 1.87 Å (5 O), Ga at 1.88 Å (4 O), Ga at 1.94 Å (5 O)", "from_the_defect_Å": 2.79, "in_the_perfect_film": "Ga at 1.86 Å (5 O), Ga at 1.90 Å (5 O), Ga at 1.92 Å (5 O)", "moved_from_there_Å": 0.09, "initial-state_shift_in_r²SCAN_eV": 0.64, "of_which_the_change_from_the_perfect_film_eV": 0.68, "shift_with_the_hole_eV": {"r²SCAN": 0.5, "LAK": 0.53, "HSE06": 0.54}}, {"line": "Ga 2p of atom 18", "is": "the nearest metal to an H on metal", "neighbours": "O at 1.85, 1.89, 1.91 and 2.28 Å; H at 1.59 Å; nearest metal Ga at 2.91 Å", "from_the_defect_Å": 1.59, "in_the_perfect_film": "O at 1.81, 1.83, 1.85 and 1.87 Å; nearest metal Ga at 3.08 Å", "moved_from_there_Å": 0.1, "initial-state_shift_in_r²SCAN_eV": -0.18, "of_which_the_change_from_the_perfect_film_eV": -0.34, "shift_with_the_hole_eV": {"r²SCAN": -0.32, "LAK": -0.3, "HSE06": -0.38}}], "other_atoms_within_4_Å": {"columns": "the atom (and its neighbours), its distance from the defect in Å, its initial-state shift in r²SCAN, and the change in that from the perfect film, in eV", "rows": ["Ga 57 (5 O) 1.98 0.17 0.34", "O 110 (Ga3) 2.16 0.23 -0.06", "Ga 45 (4 O, was 5 O) 2.28 0.30 0.09", "O 117 (Ga4, was Ga3) 2.31 -0.14 -0.01", "O 163 (Ga3) 2.42 0.29 0.03", "O 151 (Ga3) 2.78 0.09 -0.64", "O 162 (Ga3) 2.88 0.13 -0.30", "O 81 (Ga3) 2.92 -0.43 -0.48", "O 103 (Ga3) 2.93 0.28 0.08", "O 167 (Ga3) 2.94 0.12 -0.30", "O 119 (Ga3) 3.03 0.15 0.17", "Ga 5 (4 O) 3.03 0.22 -0.05", "Ga 13 (5 O) 3.05 0.34 0.21", "Ga 70 (4 O) 3.21 0.04 0.03", "O 152 (Ga3) 3.37 0.37 -0.01", "Ga 64 (5 O, was 4 O) 3.42 0.33 -0.34", "Ga 71 (4 O) 3.69 -0.02 -0.34", "O 146 (Ga3) 3.69 -0.04 -0.29", "Ga 53 (5 O) 3.75 -0.35 -0.21", "O 169 (Ga3) 3.78 0.60 -0.15", "Ga 23 (4 O) 3.86 0.10 -0.20", "O 164 (Ga3) 3.86 0.25 0.43", "O 150 (Ga3) 3.90 -0.36 -0.01"]}, "initial-state_shifts_in_r²SCAN_of_the_cell's_107_O": {"mean_change_from_the_perfect_film_of_the_15_within_4_Å_eV": -0.06, "greatest_eV": {"here": 0.72, "at_the_same_sites_in_the_perfect_film": 0.75}, "number_over_+0.8_eV": {"here": 0, "at_the_same_sites_in_the_perfect_film": 0}}, "rough_addition_to_the_shifts_beside_the_defect_if_it_were_alone,_with_no_background_or_free_carriers,_as_a_point_charge_in_the_film's_calculated_static_permittivity_eV": 0.23, "mean_seconds_for_one_hole_on_16_vCPUs,_with_the_last_two_starting_from_r²SCAN's_orbitals": {"the start in PBEsol": 379, "r²SCAN": 434, "LAK": 443, "HSE06": 3188}, "run_times": ["r²SCAN ground state, with core levels and field gradients, in VASP, 2 runs (180 atoms): 492 to 860 s each on 16 vCPUs (AMD EPYC).", "single points with a core hole in r²SCAN, then LAK, then HSE06, in VASP, 2 runs (180 atoms): 4,442 to 4,451 s each on 16 vCPUs (AMD EPYC).", "LAK ground state, with core levels and field gradients, in VASP (180 atoms): 708 s on 16 vCPUs (AMD EPYC).", "HSE06 ground state, with core levels and field gradients, in VASP (180 atoms): 3,389 s on 16 vCPUs (AMD EPYC)."]}